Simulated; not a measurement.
{"formula": "Sr5Rh2Zn5", "space_group": "C2/m", "property": "electric field gradients and quadrupole couplings", "method": {"name": "r²SCAN", "program": "dft", "known_error": "In our tests on 74 crystals, 83 quadrupole couplings of various elements lay typically 10% from the measured ones, and within 25% four times in five, though small ones can be far off."}, "notes": ["The gradients are for atoms at rest. Vzz is the tensor's principal value of largest size. A coupling is the size of eQVzz/h, for the isotope's tabulated quadrupole moment Q (Stone, IAEA, INDC(NDS)-0833, 2021). A site's number counts its element's sites in the structure's order."], "caution": "Some of these results are doubtful; see the notes after them.", "values": {"sites": {"Sr1": {"Vzz_1e21_V_per_m2": 6.59, "asymmetry": 0.6, "isotope": "87Sr", "quadrupole_coupling_size_MHz": 48.6, "highest_NQR_line_MHz": 7.86}, "Sr2": {"Vzz_1e21_V_per_m2": 4.41, "asymmetry": 0.89, "isotope": "87Sr", "quadrupole_coupling_size_MHz": 32.5, "highest_NQR_line_MHz": 5.05}, "Sr3": {"Vzz_1e21_V_per_m2": -4.5, "asymmetry": 0.09, "isotope": "87Sr", "quadrupole_coupling_size_MHz": 33.2, "highest_NQR_line_MHz": 5.53}, "Rh": {"Vzz_1e21_V_per_m2": 3.64, "asymmetry": 0.3}, "Zn1": {"Vzz_1e21_V_per_m2": -2.5, "asymmetry": 0.25, "Vzz_axis": "along c", "isotope": "67Zn", "quadrupole_coupling_size_MHz": 7.39, "highest_NQR_line_MHz": 2.19}, "Zn2": {"Vzz_1e21_V_per_m2": 6.93, "asymmetry": 0.69, "Vzz_axis": "at 90° to its shortest bond (to Rh)", "isotope": "67Zn", "quadrupole_coupling_size_MHz": 20.4, "highest_NQR_line_MHz": 5.69}, "Zn3": {"Vzz_1e21_V_per_m2": -7.38, "asymmetry": 0.11, "Vzz_axis": "towards a neighbouring Rh", "isotope": "67Zn", "quadrupole_coupling_size_MHz": 21.8, "highest_NQR_line_MHz": 6.51}}}, "structure": {"cell": {"a": 16.401, "b": 4.258, "c": 12.076, "beta": 129.5}, "sites": [["Sr", "2a", 0, 0, 0], ["Sr", "4i", 0.3035, 0, 0.4212], ["Sr", "4i", 0.3835, 0, 0.1839], ["Rh", "4i", 0.3885, 0, 0.7413], ["Zn", "2c", 0, 0, 0.5], ["Zn", "4i", 0.0691, 0, 0.3201], ["Zn", "4i", 0.2948, 0, 0.8403]], "relaxed_in": "r²SCAN", "starting_structure": "a calculated one from the Alexandria database"}, "ground_state": {"method": "r²SCAN", "program": "dft", "energy_above_hull_meV_per_atom": 48, "magnetic_order": "none"}, "notes_on_the_results": {"notes": ["At Zn1, a coarser mesh of k-points changes the gradient by 5%.", "At Sr1, Sr2, Sr3 and Rh, a coarser mesh of k-points may change the gradient by up to a quarter, or by 0.04 × 10²¹ V/m² where it is small.", "Where the asymmetry is near 1, Vzz's sign and axis say little."]}, "run_times": {"this_property": ["r²SCAN single point with electric field gradients, 2 runs (12 atoms): 19 s (300 k-points) and 35 s (648 k-points) on 16 vCPUs (AMD EPYC)."]}}